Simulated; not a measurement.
{"material": "amorphous ZrSiO₄", "nominal_atomic_percent": {"O": 66.67, "Si": 16.67, "Zr": 16.67}, "how_its_cells_were_made": "The learned potential PET-MAD-S 1.6 cooled 6 melts of about 102 atoms (starting temperature 4000 to 4100 K) at 88 to 91 K/ps, with its pressure corrected to DFT's, to 45% of their starting temperature, and then to 300 K in a few ps. VASP, in r²SCAN+rVV10 without spin, then relaxed each glass's atoms and volume at 0 K. Springs kept the hot anions from pairing. So fast a quench leaves more disorder than a real glass has, and the composition may really crystallise or unmix.", "cell": "Number 1 of 6. One cell's values scatter about the glass's.", "atoms_in_the_cell": {"O": 68, "Si": 17, "Zr": 17}, "structure": {"method": "A learned potential's quench, last relaxed in r²SCAN+rVV10 by our DFT code.", "cubic_cell_side_angstrom": 11.178, "positions_angstrom": {"O": [[9.92, 3.49, 10.86], [8.71, 1.07, 7.14], [2.28, 8.32, 6.94], [10.53, 2.53, 8.64], [0.52, 9.96, 5.33], [2.11, 6.27, 3.3], [1.52, 1.01, 4.01], [4.39, 9.7, 7.73], [8.39, 10.4, 8.99], [5.82, 3.08, 0.95], [1.62, 7.87, 0.45], [3.87, 4.25, 5.19], [6.47, 5.36, 8.36], [8.86, 7.94, 1.98], [6.14, 0.29, 7.14], [5.57, 4.56, 3.17], [3.12, 10.18, 1.86], [7.57, 6.32, 3.57], [1.94, 3.3, 6.68], [4.51, 7.05, 7.75], [7.23, 9.48, 0.57], [10.99, 11.06, 8.02], [5.61, 6.3, 5.23], [6.14, 8.26, 9.76], [8.62, 5.24, 1.47], [8.29, 1.87, 1.46], [9.44, 9.65, 6.86], [5.49, 9.84, 5.09], [8.96, 4.66, 8.69], [1.56, 1.03, 1.1], [4.62, 5.64, 10.12], [4.64, 0.93, 4.21], [8.07, 5.61, 6.34], [4.43, 7.94, 3.46], [7.05, 8.71, 6.84], [7.87, 2.41, 9.6], [2.43, 1.69, 8.97], [10.34, 7.45, 6.6], [0.47, 8.59, 9.13], [6.16, 0.28, 9.75], [6.71, 6.9, 0.96], [10.9, 2.41, 5.93], [10.52, 1.91, 2.47], [0.61, 4.24, 1.84], [5.78, 0.59, 1.9], [10.7, 6.04, 3.37], [8.47, 7.25, 8.2], [6.91, 9.34, 3.1], [7.18, 3.17, 6.59], [6.88, 2.65, 4.21], [3.11, 10.18, 4.62], [4.01, 4.52, 7.83], [3.03, 8.23, 9.49], [11.14, 5.1, 6.11], [3.91, 5.99, 1.66], [3.81, 0.81, 11.08], [9.16, 10.59, 1.97], [2.2, 0.43, 6.47], [1.87, 10.25, 10.63], [8.77, 0.84, 4.06], [1.16, 3.94, 4.17], [4.73, 8.58, 0.78], [2.96, 3.37, 10.92], [8.97, 4.11, 4.51], [3.42, 3.07, 2.44], [4.43, 2.16, 6.82], [8.54, 7.91, 5.17], [5.04, 2.53, 9.61]], "Si": [[0.88, 5.25, 3.12], [9.35, 10.95, 7.85], [0.64, 3.73, 5.72], [2.6, 11.1, 0.59], [9.19, 0.94, 2.51], [8.09, 9.37, 1.95], [7.99, 5.73, 7.97], [1.64, 8.69, 10.21], [7.94, 6.58, 2.0], [9.29, 3.24, 9.39], [1.73, 10.93, 5.0], [6.19, 8.25, 0.18], [8.69, 8.19, 6.81], [3.52, 2.1, 10.08], [3.61, 3.56, 6.61], [4.89, 5.7, 8.54], [3.53, 8.32, 7.96]], "Zr": [[4.16, 5.82, 3.84], [4.39, 4.47, 0.5], [6.49, 8.11, 4.85], [6.91, 4.6, 4.81], [4.83, 10.3, 3.2], [1.55, 2.31, 2.55], [9.71, 6.11, 5.09], [0.87, 1.59, 7.78], [6.39, 2.01, 8.05], [5.31, 2.41, 2.98], [9.73, 3.65, 1.53], [8.72, 2.22, 5.45], [3.15, 7.87, 1.72], [4.34, 0.06, 6.15], [6.55, 1.38, 0.14], [6.46, 9.82, 8.56], [0.39, 8.94, 7.12]]}}, "density": {"method": "The volume that VASP's r²SCAN+rVV10 gave after the learned potential's quench.", "known_error": "It was 4% from the measured density (root mean square) in 45 oxide glasses and dense films.", "g_per_cm3": 3.7}, "thermal_conductivity": {"method": "Calculated by the harmonic theory of Allen and Feldman, in r²SCAN+rVV10 without spin, by our plane-wave PAW DFT code. That relaxed the cell's atoms again at its volume, to 0.003 eV/Å, and found its force constants by perturbation theory, at 500 eV and Γ. They were interpolated to 4×4×4 wavevectors, with the long-ranged forces of the Born charges. A mode's diffusivity sums its couplings to the others by the heat flux, and we gave that sum's delta function a Gaussian's standard deviation of 1.3 meV, which is four spacings of the lower half of the modes. The modes have Bose–Einstein statistics, and the structure is frozen at every temperature. Anharmonicity, the long free paths of sound waves, any electrons' heat and a film's interfaces are left out.", "known_error": "It usually reads low, and it failed its check on films. For about 55 bulk oxide glasses at room temperature, it gave a median 0.8 of the measured value, and 0.65 to 1.1 for eight in ten. About a quarter of those were measured as diffusivities, which we multiplied by our own heat capacities. For 19 oxide and nitride films the median was 0.8 too, but that range was 0.5 to 1.6, and it predicted the changes between one laboratory's films no better than assuming none. In–Zn and In–Ga–Zn oxides read 0.45 to 0.75, and no oxide of Hf or Zr could be checked. Other temperatures are nearly unchecked, and the cold values can be much lower still, as Si₃N₄'s was at 100 K.", "at_300_k_w_per_m_k": 0.766, "along_x_y_and_z_at_300_k_w_per_m_k": [0.732, 0.85, 0.716], "by_temperature_w_per_m_k": {"100 K": 0.395, "150 K": 0.539, "200 K": 0.64, "250 K": 0.712, "300 K": 0.766, "400 K": 0.84, "500 K": 0.885, "600 K": 0.914}}, "dielectric_response": {"method": "Perturbation theory in r²SCAN+rVV10 by our DFT code, on a shifted 2×2×2 mesh, with the ions' part from the harmonic modes at Γ. One soft mode can dominate that part in a cell.", "known_error": "These weren't themselves checked against measurements. In 356 oxide cells both constants were a median 2% above those of a method in VASP, whose static constant erred by about 25% against measured oxides. That one was 1.6 to 1.8 times too high for five of nine films with much La or Zr, and only 0.4 to 0.6 of the four highest measured constants, those of Nb₂O₅, SrTa₂O₆, LaLuO₃ and a bismuth borate.", "electronic_dielectric_constant": 3.23, "static_dielectric_constant": 11.9, "mean_born_charges_e": {"O": -2.07, "Si": 3.49, "Zr": 4.79}}, "run_times": ["r²SCAN+rVV10 relaxation, perturbation theory with a field and Allen–Feldman sums in our DFT code (102 atoms): 445 s on 16 vCPUs (AMD EPYC)."]}